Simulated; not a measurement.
{"formula": "ScHf3C2Se2", "space_group": "P3m1", "property": "Bader charges", "method": {"name": "r²SCAN, with Bader's analysis of the density", "program": "our DFT code", "known_error": "In our tests on over 100 crystals, our DFT code's and VASP's mean charges of an element differed by 0.01 e in the median, and by about 0.3 e at most, in perchlorates, where our DFT code's match a calculation with all the electrons."}, "notes": ["Sites are numbered by element in the order of the structure's list, and are given only where an element's atoms differ by 0.05 e or more.", "A Bader charge is not an oxidation state: in a salt it's usually smaller, and in an alloy it also counts how the atoms share the space.", "Our own script averages the atoms' charges, and gives any maximum of the density on a bond between two like atoms of a non-metal or metalloid to those atoms.", "Electrons between the atoms, as in an electride, count as an atom's unless the density has a maximum there.", "The values leave out spin–orbit coupling."], "structure": {"cell": {"a": 3.443, "c": 12.429}, "sites": [["Sc", "1a", 0, 0, 0], ["Hf", "1a", 0, 0, 0.3066], ["Hf", "1b", "1/3", "2/3", 0.4966], ["Hf", "1b", "1/3", "2/3", 0.8079], ["C", "1c", "2/3", "1/3", 0.402], ["C", "1c", "2/3", "1/3", 0.8989], ["Se", "1a", 0, 0, 0.6518], ["Se", "1b", "1/3", "2/3", 0.1548]], "relaxed_in": "r²SCAN", "starting_structure": "a calculated one from the Open Quantum Materials Database"}, "values": {"mean_charges_e": {"Sc": 1.65, "Hf": 1.85, "C": -2.28, "Se": -1.32}, "charges_of_unlike_sites_e": {"Hf1": 1.86, "Hf2": 1.82, "Hf3": 1.87}, "mean_basin_volumes_Å3": {"Sc": 10.2, "Hf": 12.7, "C": 15.7, "Se": 24.0}}, "ground_state": {"method": "r²SCAN", "program": "our DFT code", "energy_above_hull_meV_per_atom": 62, "magnetic_order": "none"}, "run_times": {"this_property": ["Our DFT code, r²SCAN single point with Bader charges (8 atoms, 784 k-points): 28 s on 4 vCPUs (AMD EPYC)."]}}